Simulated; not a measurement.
{"film": "amorphous In–Ga–Zn oxide (In:Ga:Zn = 3:1:1)", "defect": "one H in an oxygen vacancy", "method": "Plane-wave PAW DFT in VASP 6.6.1, with the potentials In_d, Ga_d_GW, Zn, O and H, at 450 eV, in a periodic amorphous cell of about 72 metal atoms, made self-consistent at the one k-point (¼, ¼, ¼). Each run begins with a rough one in PBEsol, which in a charged cell gives a BRMIX warning, as it starts from neutral atoms. Every run is a single point at a structure that r²SCAN relaxed in our DFT code, in a cell that a learned potential had quenched. A defect's structure is a minimum from a search about one site. It needn't be the lowest there, nor its charge the stable one. The cell has one defect for about 100 O, and a uniform background cancels any charge. Its O are matched to the perfect film's by the least movement, which also names any vacant site, and a distance from the defect is from the nearest of that site and its H. r²SCAN and LAK are meta-GGAs, and HSE06 is a screened hybrid. A shift is a core electron's binding energy, as XPS sees it, less its element's mean in the perfect cell. An initial-state shift has no hole, and is that of the depth of r²SCAN's 1s level, for the metals too. A shift with the hole comes from the cost in total energy of taking an electron from one atom's O 1s, In 3d, Ga 2p or Zn 2p shell and out of the cell, while the valence electrons relax, without spin, and the atoms and the other core electrons are held. That cost less the 1s level's depth is set against its mean over eight O, or two atoms of that metal, drawn at random from the perfect cell, and the difference is added to the initial-state shift. A defect's cell is aligned with the perfect one on the levels of the half of the atoms that lie furthest from the defect. The atoms described are any hydroxyl's O, the nearest metal to any H on metal and, where electrons are trapped, the nearby metal or pair of metals whose spheres gain most s electrons in r²SCAN. Beside an H, those must also match the metals that hold the electrons in our DFT code. If that leaves no O or no metal, the most changed one is added, which is that within 4 Å whose 1s level the defect moves most, up or down. In, Ga and Zn count as bonded to O within 2.65, 2.35 and 2.5 Å, and to H within 2.45, 2.2 and 2.25, and H to O within 1.3.", "film's_making": "The film is modelled by 8 cubic, periodic and stoichiometric cells of 168 atoms, with no surface and no hydrogen of their own. A learned potential cooled each from a melt, at 10 K/ps from 1,900 to 700 K, at no pressure. r²SCAN relaxed the cells to zero pressure, though a cube keeps a shear stress of about 1 GPa, and aged them: it put a vacancy (neutral, and +2) or a proton at each O, or a hydride beside each metal atom, relaxed, undid that and relaxed again, and kept any form that was over 0.04 eV lower with no O–O or metal–metal bond. A wider search can still find lower ones. A sputtered or ALD film isn't made so, and its structure may differ.", "known_errors": "An initial-state shift can have the wrong sign beside a defect: in our first 450 or so defects, r²SCAN's hole added 0.4 to 1.0 eV at a hydroxyl, and took 0.3 to 1.0 eV from a metal with trapped electrons, 0.2 ± 0.1 from a hydride's metal and 0.1 ± 0.2 from an O beside a vacancy. Beside a charged defect that was alone, with no free carriers, the shifts would be roughly 0.2 eV higher for each positive charge and lower for each negative one, which can be 100% of them, and that isn't added. The few drawn atoms leave the zero of the shifts with a hole unsure by about 0.04 eV, or 8% of a shift of 0.5 eV. In five defects' cells, a cutoff of 600 eV or four k-points moved r²SCAN's shifts by at most 0.01 eV, or 2% of their mean size. Between gases, such shifts were within about 5% of those of PySCF with all electrons, though each metal had only two or three gases. No larger cell was tried, and no second code has repeated a film.", "lab_check": "Against hydroxyls' measured O 1s shifts in eight crystalline hydroxides and oxyhydroxides, r²SCAN's were 14% (0.16 eV) off on average, mostly too small, which passes our bar of 25%. LAK's and HSE06's were 12% off. In amorphous InGaZnO₄, ZnGa₂O₄ and ZnAl₂O₄, seven separations of O 1s from a metal's line, less the same in that metal's own oxide, were 92% (0.23 eV) off in r²SCAN, which misses that bar, though the sources themselves scatter by 0.1 to 0.3 eV. The shifts of metal–metal bonds in GaSe and InSe had the right sign and were 33% too small, but are too few for a test. No shift at a vacancy or a hydride was checked.", "series": "XPS shifts: single H atoms in oxygen vacancies in amorphous In–Ga–Zn oxide (In:Ga:Zn = 3:1:1)", "cell": {"name": "cell 4, site 114", "atoms_with_no_defect": "In42 Ga14 Zn14 O98", "side_Å": 13.01, "film's_density_g/cm³": 6.27}, "charge": "−1", "hydrogen_is": "H on metal", "metals_about_the_vacant_site_in_the_perfect_film": "In2Zn", "atoms_within_4_Å_of_the_defect_or_described_below,_by_their_numbers_in_this_cell,_xyz_in_Å": "the vacant site: -2.72 -2.43 -1.41; H 167: 0.00 0.00 0.00; Ga 46: -2.15 -2.97 -0.66; Zn 66: -1.02 -0.73 1.03; O 129: -1.99 -0.97 -1.28; Zn 67: -4.09 -3.46 -1.84; Zn 58: -2.58 -1.45 -3.14; In 5: 0.16 -0.86 -1.80; O 120: 1.77 1.00 1.48; O 126: 2.23 -0.36 -1.14; O 153: -1.15 -4.60 -1.01; O 72: -1.55 -2.65 1.09; O 71: -0.11 -0.96 2.80; O 81: -2.66 0.21 1.35; O 117: -0.72 -1.73 -3.57; O 85: -3.72 -3.64 -4.07; In 25: -3.00 0.98 -0.67; O 78: -5.82 -2.82 -2.30; O 130: 0.29 0.79 -3.14; O 88: 0.84 -2.90 -1.24; Ga 43: 1.59 -0.21 2.84; In 10: 3.02 1.49 -0.11; O 138: -4.81 -2.70 1.23; O 108: -4.14 -0.74 -3.98; O 121: 1.97 -2.20 1.75; O 161: -4.37 -5.41 -1.88; In 38: 2.62 -2.29 -0.25; Zn 68: -4.96 -0.90 0.79; O 109: -4.93 0.22 -0.71; In 39: -2.50 -6.11 -1.14; In 28: -2.09 1.85 2.44; Zn 64: -3.21 -3.13 2.22; In 18: 0.55 2.76 -2.47; O 75: -3.60 -5.54 0.60; O 141: -0.91 -4.45 -4.24; O 83: 0.01 3.84 -0.81; In 13: 0.09 -3.16 2.41", "about_this_form": ["A wider search in r²SCAN has since found a lower form at this site and charge.", "In r²SCAN this form's highest filled level lies over the conduction edge or within 0.3 eV of it, so in a larger cell the band may take its electrons.", "Its H is bonded as at charge +1, and metals nearby trap the two further electrons. Except in Ga-rich films with no In, such forms nearly always lie over their site's form at +1 in HSE06, even with the Fermi level at the conduction edge."], "atoms": [{"line": "O 1s of atom 138", "is": "the most changed O within 4 Å", "neighbours_(and_how_many_O_each_metal_has)": "Zn at 1.86 Å (3 O), Zn at 1.93 Å (4 O), Zn at 1.94 Å (4 O)", "from_the_defect_Å": 3.38, "in_the_perfect_film": "Zn at 1.96 Å (4 O), Zn at 2.01 Å (4 O), Zn at 2.03 Å (4 O), Zn at 2.05 Å (4 O)", "moved_from_there_Å": 0.27, "initial-state_shift_in_r²SCAN_eV": -0.47, "of_which_the_change_from_the_perfect_film_eV": -0.85, "shift_with_the_hole_eV": {"r²SCAN": -0.53, "LAK": -0.6, "HSE06": -0.62}}, {"line": "Zn 2p of atom 66", "is": "the nearest metal to an H on metal", "neighbours": "O at 1.91, 1.99 and 2.00 Å; H at 1.62 Å; nearest metal In at 3.01 Å", "from_the_defect_Å": 1.62, "in_the_perfect_film": "O at 1.92, 1.94, 1.95 and 2.01 Å; nearest metal Ga at 2.99 Å", "moved_from_there_Å": 0.25, "initial-state_shift_in_r²SCAN_eV": 0.43, "of_which_the_change_from_the_perfect_film_eV": 0.4, "shift_with_the_hole_eV": {"r²SCAN": -0.02, "LAK": -0.08, "HSE06": -0.06}}, {"line": "Zn 2p of atom 67", "is": "a metal with a share of the trapped electrons", "neighbours": "O at 1.89, 1.98 and 2.27 Å; nearest metal Ga at 2.33 Å", "from_the_defect_Å": 1.76, "in_the_perfect_film": "O at 1.91, 1.94, 2.05 and 2.11 Å; nearest metal In at 3.06 Å", "moved_from_there_Å": 0.95, "s_electrons_gained_in_r²SCAN": 0.14, "initial-state_shift_in_r²SCAN_eV": 0.74, "of_which_the_change_from_the_perfect_film_eV": 0.7, "shift_with_the_hole_eV": {"r²SCAN": -0.07, "LAK": -0.16, "HSE06": -0.16}}, {"line": "Ga 2p of atom 46", "is": "a metal with a share of the trapped electrons", "neighbours": "O at 1.87, 1.94 and 2.11 Å; nearest metal Zn at 2.33 Å", "from_the_defect_Å": 1.09, "in_the_perfect_film": "O at 1.79, 1.84, 1.86 and 1.87 Å; nearest metal Ga at 2.97 Å", "moved_from_there_Å": 0.9, "s_electrons_gained_in_r²SCAN": 0.13, "initial-state_shift_in_r²SCAN_eV": 0.19, "of_which_the_change_from_the_perfect_film_eV": 0.23, "shift_with_the_hole_eV": {"r²SCAN": -0.3, "LAK": -0.32, "HSE06": -0.35}}], "other_atoms_within_4_Å": {"columns": "the atom (and its neighbours), its distance from the defect in Å, its initial-state shift in r²SCAN, and the change in that from the perfect film, in eV", "rows": ["O 129 (In2GaZn, was In2Zn) 1.64 -0.07 0.24", "Zn 58 (3 O, was 4 O) 1.99 0.73 0.82", "In 5 (5 O and 1 H, was 5 O) 2.00 0.10 0.48", "O 120 (In2Ga) 2.52 -0.04 -0.01", "O 126 (In4) 2.53 -0.02 -0.17", "O 153 (InGa2) 2.70 -0.10 -0.62", "O 72 (InGaZn2) 2.77 0.30 -0.17", "O 71 (In2GaZn) 2.96 0.21 -0.09", "O 81 (In2Zn, was In2Zn2) 2.99 -0.01 0.10", "O 117 (In2Zn) 3.02 -0.61 -0.07", "O 85 (In3Zn) 3.09 -0.06 0.16", "In 25 (5 O) 3.23 0.05 0.27", "O 78 (InGaZn) 3.24 -0.09 0.01", "O 130 (In3Zn) 3.25 0.41 0.04", "O 88 (In2Ga) 3.26 -0.09 -0.38", "Ga 43 (5 O, was 4 O) 3.27 0.39 0.00", "In 10 (5 O) 3.37 0.10 -0.02", "O 108 (In2Zn2) 3.38 -0.03 0.23", "O 121 (In2Ga2, was In2Ga) 3.44 0.63 0.00", "O 161 (In3Zn) 3.44 -0.21 -0.09", "In 38 (5 O) 3.49 0.06 -0.28", "Zn 68 (3 O, was 4 O) 3.50 0.13 0.23", "O 109 (In2Zn) 3.52 -0.35 0.07", "In 39 (5 O) 3.69 0.04 -0.10", "In 28 (5 O) 3.71 0.31 0.03", "Zn 64 (4 O) 3.73 -0.26 -0.24", "In 18 (5 O) 3.74 -0.12 -0.01", "O 75 (In2Ga) 3.80 -0.71 -0.16", "O 141 (In2Ga) 3.91 -0.44 -0.08", "O 83 (In2Zn) 3.92 -0.30 0.08", "In 13 (5 O) 3.98 0.34 0.02"]}, "initial-state_shifts_in_r²SCAN_of_the_cell's_97_O": {"mean_change_from_the_perfect_film_of_the_20_within_4_Å_eV": -0.09, "greatest_eV": {"here": 0.76, "at_the_same_sites_in_the_perfect_film": 0.81}, "number_over_+0.8_eV": {"here": 0, "at_the_same_sites_in_the_perfect_film": 1}}, "rough_addition_to_the_shifts_beside_the_defect_if_it_were_alone,_with_no_background_or_free_carriers,_as_a_point_charge_in_the_film's_calculated_static_permittivity_eV": -0.19, "mean_seconds_for_one_hole_on_16_vCPUs,_with_the_last_two_starting_from_r²SCAN's_orbitals": {"the start in PBEsol": 222, "r²SCAN": 365, "LAK": 581, "HSE06": 2230}, "run_times": ["r²SCAN ground state, with core levels and field gradients, in VASP, 2 runs (168 atoms): 589 to 842 s each on 16 vCPUs (AMD EPYC, Intel Xeon).", "single points with a core hole in r²SCAN, then LAK, then HSE06, in VASP, 4 runs (168 atoms): 3,141 to 3,636 s each on 16 vCPUs (AMD EPYC, Intel Xeon).", "LAK ground state, with core levels and field gradients, in VASP (168 atoms): 732 s on 16 vCPUs (AMD EPYC).", "HSE06 ground state, with core levels and field gradients, in VASP (168 atoms): 1,661 s on 16 vCPUs (AMD EPYC)."]}